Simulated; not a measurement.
{"formula": "LiPdH", "space_group": "P4/mmm", "property": "relaxed structure and formation energy", "method": {"name": "r²SCAN", "program": "dft", "known_error": "On compounds other than oxides and halides in our tests, it missed measured formation enthalpies by 0.06 eV per atom and volumes by 1.6% on average. Its competing phases and elements may have used one too. Put on one zero, their energies agreed within 0.13 meV per atom in nine of ten, but about one magnetic run in fifty ended in another state."}, "notes": ["A learned potential took the relaxation's first steps, and DFT finished it. No distortion of lower symmetry was looked for, except any that an order of spins or orbitals brings, so the crystal may be unstable against one.", "The hull is built from a list of measured and predicted phases of these elements, in the same method. Most of those were relaxed by a learned potential and then loosely by DFT, which in a few left the potential's cell as it was.", "In our tests the cohesive energies of 22 transition metals missed by 0.4 eV per atom on average, and a compound carries its elements' errors in proportion.", "The states at the Fermi level are averaged over about 0.1 eV.", "The formation energy leaves out zero-point energy, which matters with so much hydrogen.", "The formation energy is relative to bcc Li, fcc Pd (ferromagnetic in r²SCAN, unlike the real metal; the moments lower it by about 10 meV per atom) and H₂ molecules.", "The relaxed crystal is itself among the listed phases, one from the Materials Project."], "values": {"formation_energy_eV_per_atom": -0.399, "energy_above_hull_meV_per_atom": 17, "cohesive_energy_eV_per_atom": 3.07, "band_gap_eV": 0.0, "states_at_fermi_level_per_eV_per_atom": 0.14, "unenhanced_sommerfeld_coefficient_mJ_per_K2_per_mol_of_atoms": 0.33, "density_g_per_cm3": 6.27, "volume_Å3_per_atom": 10.09, "magnetic_order": "none", "dimensions_of_bonding": 3, "is_polar": false, "nearest_neighbours_Å": {"Li–H": 1.96, "Pd–H": 1.96}, "neighbours": {"Li": "2 H at 1.96 Å (180° apart), 4 Li at 2.78 Å and 8 Pd at 2.78 Å", "Pd": "4 H at 1.96 Å, 4 Pd at 2.78 Å and 8 Li at 2.78 Å", "H": "4 Pd at 1.96 Å and 2 Li at 1.96 Å [HPd₄Li₂ octahedron]"}, "lowest_mixture_of_other_formulas": [{"formula": "LiPdH2", "space_group": "I4_1/amd", "share_of_atoms": 0.4, "formation_energy_eV_per_atom": -0.39, "structure_is_from": "OQMD"}, {"formula": "Li2PdH2", "space_group": "I4/mmm", "share_of_atoms": 0.333, "formation_energy_eV_per_atom": -0.463, "structure_is_from": "the Materials Project"}, {"formula": "Li3Pd5", "space_group": "R-3m", "share_of_atoms": 0.267, "formation_energy_eV_per_atom": -0.371, "structure_is_by_analogy": true}], "energy_above_that_mixture_meV_per_atom": 11}, "structure": {"cell": {"a": 2.776, "c": 3.928}, "sites": [["Li", "1a", 0, 0, 0], ["Pd", "1d", 0.5, 0.5, 0.5], ["H", "1b", 0, 0, 0.5]], "relaxed_in": "r²SCAN", "before_relaxation": {"source": "a calculated one from the Materials Project", "space_group": "P4/mmm", "cell": {"a": 2.779, "c": 3.904}, "sites": [["Li", "1a", 0, 0, 0], ["Pd", "1d", 0.5, 0.5, 0.5], ["H", "1b", 0, 0, 0.5]]}}, "notes_on_the_results": {"notes": ["The crystal lies 17 meV per atom above another structure of this formula, one from our own calculations in space group P4/mmm too but with its atoms arranged differently. That structure has a formation energy of −0.415 eV per atom and 9.9 Å³ per atom, and is listed with 3 atoms in its primitive cell. On its own mesh of k-points, that structure's gap is zero in r²SCAN.", "No lower state came from starting with parallel spins."]}, "run_times": {"relaxation_and_ground_state": ["r²SCAN single point, 4 runs (3 atoms): from 4 s (256 k-points, spin-polarised) to 4 s (972 k-points, spin-polarised, light settings) on 4 vCPUs (AMD EPYC), summing to 16 s.", "r²SCAN relaxation (3 atoms, 1,210 k-points, 4 steps): 6 s on 4 vCPUs (AMD EPYC).", "r²SCAN relaxation (3 atoms, 6,936 k-points, 6 steps): 9 s on 16 vCPUs (AMD EPYC).", "r²SCAN single point with band energies (3 atoms, 1,372 k-points, bands at 591 k-points): 6 s on 4 vCPUs (AMD EPYC).", "Together these used 4.3 vCPU-minutes."]}}